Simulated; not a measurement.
{"formula": "CsLa2AgS4", "space_group": "Cmcm", "property": "effective masses", "method": {"name": "r²SCAN+rVV10 without spin–orbit coupling or phonons, as the bare bands' conductivity masses, averaged over each edge's carriers at 300 K", "program": "The DFT code and BoltzTraP2 26.3.1", "known_error": "In our tests against HSE06 with spin–orbit coupling, r²SCAN's mean masses were 8% off for the electrons of 12 semiconductors and 13% off for the holes of nine, which were mostly too light."}, "notes": ["A carrier's mass is the harmonic mean over directions.", "The distance to the next band is the least at one k-point, among the states within 0.1 eV of the edge.", "Coordinates of k are in the reciprocal axes of the conventional cell.", "The remaining notes are on the crystal's structure and ground state.", "r²SCAN+rVV10 puts Cu's and Ag's filled d levels too high, so such a compound's gap is typically 0.6 to 1.1 eV too narrow, and can close."], "structure": {"cell": {"a": 4.27, "b": 14.439, "c": 14.581}, "sites": [["Cs", "4c", 0, 0.1108, 0.25], ["Ag", "4c", 0, 0.8351, 0.25], ["La", "8f", 0, 0.3674, 0.0621], ["S", "4a", 0, 0, 0], ["S", "4c", 0, 0.4293, 0.25], ["S", "8f", 0, 0.2589, 0.6032]], "relaxed_in": "r²SCAN+rVV10", "starting_structure": "a calculated one from the Alexandria database"}, "values": {"electron_mass_mₑ": 0.91, "electron_masses_by_direction_mₑ": {"along a": 0.47, "along b": 1.2, "along c": 3.0}, "electron_density_of_states_mass_mₑ": 1.1, "effective_density_of_conduction_states_at_300_K_per_cm3": 3.1e+19, "conduction_bottom_at": "zone-boundary point k = (0, 1, 0)", "distance_to_the_next_conduction_band_eV": 0.0, "hole_mass_mₑ": 2.0, "hole_masses_by_direction_mₑ": {"along a": 1.0, "along c": 3.1, "along b": 5.4}, "hole_density_of_states_mass_mₑ": 3.3, "effective_density_of_valence_states_at_300_K_per_cm3": 1.5e+20, "valence_top_at": "near k = (0, 1, 0.33)", "distance_to_the_next_valence_band_eV": 0.0}, "ground_state": {"method": "r²SCAN+rVV10", "program": "dft", "energy_above_hull_meV_per_atom": 0, "magnetic_order": "none"}, "run_times": {"this_property": ["r²SCAN+rVV10 single point with band energies, 6 runs (16 atoms, 24 k-points): from 8 s (bands at 19 k-points) to 39 s (bands at 320 k-points) on 16 vCPUs (AMD EPYC), summing to 2.3 min.", "BoltzTraP2, band interpolation and Boltzmann transport (16 atoms, 7 bands, 409 irreducible k-points): 15 s on 4 vCPUs (Intel Xeon).", "Together these used 38 vCPU-minutes."]}}